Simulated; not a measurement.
{"formula": "SrNiN", "space_group": "Pnma", "property": "Bader charges", "method": {"name": "r²SCAN, with Bader's analysis of the density", "program": "our DFT code", "known_error": "In our tests on over 100 crystals, our DFT code's and VASP's mean charges of an element differed by 0.01 e in the median, and by about 0.3 e at most, in perchlorates, where our DFT code's match a calculation with all the electrons."}, "notes": ["Sites are numbered by element in the order of the structure's list, and are given only where an element's atoms differ by 0.05 e or more.", "A Bader charge is not an oxidation state: in a salt it's usually smaller, and in an alloy it also counts how the atoms share the space.", "Our own script averages the atoms' charges, and gives any maximum of the density on a bond between two like atoms of a non-metal or metalloid to those atoms.", "Electrons between the atoms, as in an electride, count as an atom's unless the density has a maximum there.", "The remaining notes are on the crystal's structure and ground state.", "r²SCAN can give a metal moments that are too large, or that the real one lacks, and can choose the wrong order."], "caution": "The crystal's structure or ground state is in some doubt; see the notes after the results.", "values": {"mean_charges_e": {"Sr": 1.43, "Ni": 0.08, "N": -1.51}, "charges_of_unlike_sites_e": {"Ni1": 0.12, "Ni2": 0.07, "N1": -1.54, "N2": -1.5}, "mean_basin_volumes_Å3": {"Sr": 18.4, "Ni": 18.9, "N": 14.8}}, "structure": {"cell": {"a": 9.071, "b": 13.212, "c": 5.215}, "sites": [["Sr", "4c", 0.0082, 0.25, 0.0059], ["Sr", "8d", 0.1676, 0.5867, 0.5227], ["Ni", "4a", 0, 0, 0], ["Ni", "8d", 0.1602, 0.1606, 0.5356], ["N", "4c", 0.2401, 0.25, 0.3086], ["N", "8d", 0.0801, 0.0776, 0.7647]], "relaxed_in": "r²SCAN", "starting_structure": "a calculated one from the Materials Project"}, "ground_state": {"method": "r²SCAN", "program": "our DFT code", "energy_above_hull_meV_per_atom": 0, "magnetic_order": "ferrimagnetic", "kind_of_order_is_decided_in_this_method": false}, "notes_on_the_results": {"notes": ["The remaining notes are on the crystal's structure and ground state.", "The magnetic order is undecided, since the lowest states are too close to rank with confidence.", "In its magnetic order, a distortion shifts atoms by up to 0.02 Å, which is averaged out in the structure that is given.", "The ground state's bands, in r²SCAN, touch or overlap only slightly, and that functional can close a real gap."]}, "run_times": {"this_property": ["Our DFT code, r²SCAN single point with Bader charges (36 atoms, 144 k-points, spin-polarised): 6.7 min on 16 vCPUs (AMD EPYC)."]}}